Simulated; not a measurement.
{"formula": "Sr2SnSi2", "space_group": "Cmmm", "property": "relaxed structure and formation energy", "method": {"name": "r²SCAN", "program": "dft", "known_error": "On alloys and other crystals with few anions or none in our tests, it missed measured formation enthalpies by 0.05 eV per atom and volumes by 1.5% on average. Its competing phases and elements may have used any of our builds. Put on one zero, their energies agreed within 0.13 meV per atom in nine of ten, but about one magnetic run in fifty ended in another state."}, "notes": ["A learned potential took the relaxation's first steps, and DFT finished it. No distortion of lower symmetry was looked for, except any that an order of spins or orbitals brings, so the crystal may be unstable against one.", "The values with spin–orbit coupling rest on a further run, with no atom moved. All the others leave it out.", "The hull is built from a list of measured and predicted phases of these elements, in the same method. Most of those were relaxed by a learned potential and then loosely by DFT, which in a few left the potential's cell as it was.", "The states at the Fermi level are averaged over about 0.1 eV.", "The formation energy is relative to fcc Sr (ferromagnetic in r²SCAN, unlike the real metal; the moments lower that metal by about 8 meV per Sr atom), grey Sn and diamond Si.", "Our list of phases has no other structure of this formula, so none was compared.", "r²SCAN puts grey tin, the reference for Sn, about 0.1 eV per atom too far below white tin, the metal (against the real difference in Mehl et al., arXiv:2010.07168). So a metal's formation energy can be about 0.1 eV too high for each Sn atom, as our fit to measured intermetallics also finds, with a wide scatter. That changes its energy above the hull only where elemental Sn is a competing phase."], "values": {"formation_energy_eV_per_atom": -0.52, "energy_above_hull_meV_per_atom": 53, "cohesive_energy_eV_per_atom": 3.76, "band_gap_eV": 0.0, "states_at_fermi_level_per_eV_per_atom": 0.3, "unenhanced_sommerfeld_coefficient_mJ_per_K2_per_mol_of_atoms": 0.71, "density_g_per_cm3": 4.3, "volume_Å3_per_atom": 27.05, "magnetic_order": "none", "formation_energy_with_spin_orbit_eV_per_atom": -0.52, "band_gap_with_spin_orbit_eV": 0.0, "states_at_fermi_level_with_spin_orbit_per_eV_per_atom": 0.3, "dimensions_of_bonding": 3, "is_polar": false, "nearest_neighbours_Å": {"Si–Si": 2.38, "Sn–Si": 3.01, "Sr–Si": 3.25}, "neighbours": {"Sr": "6 Si (4 at 3.25 and 2 at 3.41 Å), 4 Sn at 3.59 Å and 3 Sr (1 at 3.79 and 2 at 3.90 Å)", "Sn": "2 Si at 3.01 Å (180° apart) and 8 Sr at 3.59 Å", "Si": "2 Si at 2.38 Å (110° apart), 1 Sn at 3.01 Å and 6 Sr (4 at 3.25 and 2 at 3.41 Å)"}, "shortest_distances_of_other_pairs_Å": {"Sn–Sn": 3.9}, "lowest_mixture_of_other_formulas": [{"formula": "SrSi2", "space_group": "P4_132", "share_of_atoms": 0.6, "formation_energy_eV_per_atom": -0.424, "structure_is_from": "the Materials Project"}, {"formula": "SrSn", "space_group": "Cmcm", "share_of_atoms": 0.4, "formation_energy_eV_per_atom": -0.795, "structure_is_from": "the Materials Project"}], "energy_above_that_mixture_meV_per_atom": 53}, "structure": {"cell": {"a": 3.904, "b": 14.781, "c": 4.686}, "sites": [["Sr", "4i", 0, 0.1283, 0], ["Sn", "2c", 0.5, 0, 0.5], ["Si", "4j", 0, 0.2963, 0.5]], "relaxed_in": "r²SCAN", "before_relaxation": {"source": "a calculated one, made by putting other elements into a structure from the Materials Project or the Crystallography Open Database and relaxing it with the learned potential PET-OMat", "space_group": "Cmmm", "cell": {"a": 3.984, "b": 14.666, "c": 4.669}, "sites": [["Sr", "4i", 0, 0.1301, 0], ["Sn", "2c", 0.5, 0, 0.5], ["Si", "4j", 0, 0.2961, 0.5]]}}, "notes_on_the_results": {"notes": ["No moments survive from a start with parallel spins."]}, "run_times": {"relaxation_and_ground_state": ["The learned potential PET-MAD, first guess at the structure, which DFT may not use (5 atoms): 10 s on 4 vCPUs (AMD EPYC).", "r²SCAN single point, 4 runs (5 atoms): from 8 s (240 k-points, light settings) to 12 s (240 k-points, spin-polarised, light settings) on 4 vCPUs (AMD EPYC), summing to 40 s.", "r²SCAN relaxation (5 atoms, 288 k-points, 5 steps): 19 s on 4 vCPUs (AMD EPYC).", "r²SCAN single point with band energies (5 atoms, 420 k-points, bands at 284 k-points): 7 s on 16 vCPUs (AMD EPYC).", "r²SCAN single point with density of states (5 atoms, 120 k-points, 960-point k-mesh for the density of states): 7 s on 4 vCPUs (AMD EPYC).", "r²SCAN+SOC single point with density of states (5 atoms, 120 k-points, 960-point k-mesh for the density of states): 15 s on 16 vCPUs (AMD EPYC).", "Together these used 11 vCPU-minutes."]}}